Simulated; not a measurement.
{"formula": "SrCdZnO3", "space_group": "P2_1/m", "property": "electric field gradients and quadrupole couplings", "method": {"name": "r²SCAN", "program": "dft", "known_error": "In our tests on 74 crystals, 83 quadrupole couplings of various elements lay typically 10% from the measured ones, and within 25% four times in five, though small ones can be far off."}, "notes": ["The gradients are for atoms at rest. Vzz is the tensor's principal value of largest size. A coupling is the size of eQVzz/h, for the isotope's tabulated quadrupole moment Q (Stone, IAEA, INDC(NDS)-0833, 2021). A site's number counts its element's sites in the structure's order.", "The remaining notes are on the crystal's structure and ground state.", "The gap of an oxide of Zn, Cd, In or tetravalent Sn in r²SCAN is often half the real one."], "caution": "Some of these results are doubtful; see the notes after them.", "values": {"sites": {"Sr": {"Vzz_1e21_V_per_m2": -1.22, "asymmetry": 0.83, "isotope": "87Sr", "quadrupole_coupling_size_MHz": 9.03, "highest_NQR_line_MHz": 1.42}, "Cd": {"Vzz_1e21_V_per_m2": -4.47, "asymmetry": 0.41}, "Zn": {"Vzz_1e21_V_per_m2": 4.91, "asymmetry": 0.07, "Vzz_axis": "at 87° to its shortest bond (to O)", "isotope": "67Zn", "quadrupole_coupling_size_MHz": 14.5, "highest_NQR_line_MHz": 4.34}, "O1": {"Vzz_1e21_V_per_m2": 3.66, "asymmetry": 0.04, "isotope": "17O", "quadrupole_coupling_size_MHz": 2.26, "highest_NQR_line_MHz": 0.679}, "O2": {"Vzz_1e21_V_per_m2": 4.81, "asymmetry": 0.14, "isotope": "17O", "quadrupole_coupling_size_MHz": 2.98, "highest_NQR_line_MHz": 0.89}, "O3": {"Vzz_1e21_V_per_m2": 4.86, "asymmetry": 0.9, "isotope": "17O", "quadrupole_coupling_size_MHz": 3.01, "highest_NQR_line_MHz": 0.809}}}, "structure": {"cell": {"a": 5.785, "b": 3.316, "c": 8.442, "beta": 94.64}, "sites": [["Sr", "2e", 0.2003, 0.25, 0.1849], ["Cd", "2e", 0.7444, 0.25, 0.4526], ["Zn", "2e", 0.2935, 0.25, 0.8356], ["O", "2e", 0.0261, 0.25, 0.661], ["O", "2e", 0.5165, 0.25, 0.6698], ["O", "2e", 0.7566, 0.25, 0.0456]], "relaxed_in": "r²SCAN", "starting_structure": "a calculated one from the Alexandria database"}, "ground_state": {"method": "r²SCAN", "program": "dft", "energy_above_hull_meV_per_atom": 42, "magnetic_order": "none"}, "notes_on_the_results": {"notes": ["Where the asymmetry is near 1, Vzz's sign and axis say little."]}, "run_times": {"this_property": ["r²SCAN single point with electric field gradients (12 atoms, 240 k-points): 26 s on 4 vCPUs (Intel Xeon)."]}}